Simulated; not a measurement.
{"formula": "Rb4Ac3PuO8", "space_group": "R-3m", "property": "orbital make-up of the electronic states", "method": {"name": "r²SCAN+U (U = 1 eV on Pu), with Löwdin's projections of the states", "program": "dft", "known_error": "We haven't tested it with a U on an f shell, and without a U another choice of orbitals often changes a share by 10 to 60% of itself, and typically moves a centre by 0.1 eV, or by 0.3 for an early metal's d and 0.7 for a metal's p."}, "notes": ["The DFT code projects the states on free atoms' orbitals, made orthogonal by Löwdin's method, and our own script averages over energy, so counts and shares are approximate.", "A shell's centre is the mean energy of the middle 80% of its filled states, over all its element's atoms, and its marks are the means around their 10% and 90% points. Its count includes its share of the bonds, so a formally empty shell has one too.", "What a shell has below the lowest energy that is counted, as in the 2s bands of N, O and F, is left out, so its count can be short.", "Energies are from the valence-band top, and states are counted down to −12 eV, or −17 for Rb 4p. A shell may have gaps between its marks, so its centre is a mean and needn't be a level. Weight in a distant band can pull a mark far out, and the centre too.", "The U lowers the filled states of the shell that it acts on and raises the empty ones, so these figures depend on its size.", "In reality the 5f states of Pu are much changed by spin–orbit coupling and by correlation, which are left out, so their figures are only a rough guide.", "The shares of the highest filled and the lowest empty state are means over any states that are degenerate with them. Those within 0.3 eV can differ, since a flatter band nearby can outweigh that state.", "The d shells of Ac and Pu are wide enough to take in part of the neighbours' states, so their weight in the filled states can be too high.", "The f shell of Ac is empty in the free atom, so its count is mixed in from other states, and its weight in the filled states depends much on the projection.", "These states are calculated without spin–orbit coupling, which would split Rb 4p.", "The remaining notes are on the crystal's structure and ground state.", "With spin–orbit coupling a gap in r²SCAN+U is usually too narrow, so it needn't be nearer the real one than the gap without.", "r²SCAN+U can choose the wrong magnetic order, or give one to a crystal that really has none."], "caution": "Some of these results are doubtful; see the notes after them.", "structure": {"cell": {"a": 7.631, "c": 19.693}, "sites": [["Rb", "3a", 0, 0, 0], ["Rb", "9e", 0.5, 0, 0], ["Ac", "9d", 0.5, 0, 0.5], ["Pu", "3b", 0, 0, 0.5], ["O", "6c", 0, 0, 0.2294], ["O", "18h", 0.1607, 0.8393, 0.5613]], "relaxed_in": "r²SCAN+U (U = 1 eV on Pu)", "starting_structure": "a calculated one from the Alexandria database"}, "values": {"filled_shells": {"Rb 4p": {"electrons_per_atom": 5.9, "centre_eV": -12.32, "lower_mark_eV": -12.9, "upper_mark_eV": -12.0}, "Ac 6d": {"electrons_per_atom": 1.1, "centre_eV": -3.51, "lower_mark_eV": -4.1, "upper_mark_eV": -2.6}, "Ac 5f": {"electrons_per_atom": 0.4, "centre_eV": -2.96, "lower_mark_eV": -3.9, "upper_mark_eV": -2.4}, "Pu 6d": {"electrons_per_atom": 1.2, "centre_eV": -3.51, "lower_mark_eV": -4.1, "upper_mark_eV": -2.6}, "Pu 5f": {"electrons_per_atom": 5.2, "centre_eV": -0.56, "lower_mark_eV": -2.6, "upper_mark_eV": 0.0}, "O 2p": {"electrons_per_atom": 4.9, "centre_eV": -3.1, "lower_mark_eV": -3.9, "upper_mark_eV": -2.4}}, "shares_within_0.3_eV_of_the_valence_band_top_percent": {"Pu 5f": 92, "O 2p": 5, "Ac 6d": 1, "the rest": 1}, "shares_within_0.3_eV_of_the_conduction_band_bottom_percent": {"Ac 6d": 24, "O 2p": 6, "Pu 5f": 4, "Pu 6d": 2, "the rest": 64}, "shares_of_the_highest_filled_state_percent": {"Pu 5f": 93, "O 2p": 5, "Ac 6d": 1, "the rest": 1}, "shares_of_the_lowest_empty_state_percent": {"O 2p": 5, "Ac 6d": 4, "the rest": 91}}, "ground_state": {"method": "r²SCAN+U", "program": "dft", "energy_above_hull_meV_per_atom": 8, "magnetic_order": "antiferromagnetic"}, "notes_on_the_results": {"notes": ["The highest energy at which Rb 4p holds most of the states is −11.90 eV, and the next band begins 7.30 eV above that.", "The rest of the states lies in shells that aren't named, such as most elements' outer s, or in no orbital, as between the atoms. At the conduction-band bottom it is so large that the named shells are a poor description. Most metals' empty p shells aren't projected on, so their neighbours' counts and shares take in part of that weight.", "The remaining notes are on the crystal's structure and ground state.", "The ground state's moments on plutonium are the spins alone, without the orbital moments that spin–orbit coupling brings. The real moments on plutonium, and their order, may be quite different, or they may vanish.", "An order of the f orbitals shifts atoms by up to 0.01 Å, which is averaged out in the structure that is given.", "The electrons with a U may settle in several states, and this is the lowest that a search found in this cell.", "The ground state's band edges weren't searched for again with spin–orbit coupling, so its gap with that may be too wide."]}, "run_times": {"this_property": ["r²SCAN+U single point with density of states (32 atoms, 48 k-points, 280-point k-mesh for the density of states, spin-polarised): 6.3 min on 16 vCPUs (Intel Xeon)."]}}